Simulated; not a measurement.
{"series": "Scattering at CoSi2(111), ending in Si that lies 0.77 Å above the next layer, of Co, with adsorbed oxygen", "what_changes": "its amount", "about": "These values are gathered from the members' own records, and the series may have further members that aren't given here. A pair of members is compared in the methods that have both. The methods disagree on it if two put it in opposite orders, each by more than any stated margin, and it's otherwise too close to tell if one is within that margin. Signs are counted likewise. A percentage is null where the mean size is within the margin. Agreement between methods doesn't show that they're right.", "quantities": [{"quantity": "drift_lost", "methods_and_checks": ["Plane-wave PAW DFT in the DFT code gave the probabilities with which the face reflects each Bloch state at the Fermi level of a half-infinite crystal into each other one. Boltzmann's equation then gave what that costs a current along the face, with the crystal's own band velocities and one mean free path for all states. Nothing is fitted. Structures were relaxed in r²SCAN (with rVV10 under a sheet), in cells about 1 nm wide, but for steps and ordered layers. A learned potential first relaxed any defects and roughness, and annealed or melted any cover that was laid at random, which may have ordered. All methods share those structures. Faces and their endings were chosen by their geometry, and not by their energies. drift_lost is 0 for a face that keeps every electron's velocity along it, and 1 for a diffuse one, and it passes 1 where electrons are turned back. One minus it is the specularity that gives a thick film the same resistivity under Fuchs' boundary condition on this crystal's own Fermi surface. That isn't the one that the free-electron formula would fit, nor the share that keeps its wavevector. The added resistivity times the thickness is for one such face on a film that is much thicker than the mean free path, and doesn't depend on that path. Both are means over the current's directions in the face, unless one is named. A point defect's cross-section is the rise in drift_lost over the flat bare face's, times the area for each defect. The atoms are frozen. Left out are roughness on scales beyond the cell, any conduction by surface states or by a covering layer itself, collisions while an electron lingers at the face, and a thin film's own quantised bands. This method missed its lab check. The main method differed from 14 measured rises in resistivity of thin single-crystal films, of 6 elemental metals, by a factor of 1.8 on average (all too low), with a guessed roughness or cover and the other face diffuse. In the one magnet it was over fourfold too low. It differed from 12 measured effects of covering or roughening a face by a factor of 2.0 on average, and on differences between one metal's covers did hardly better than predicting none. Nearly all of those measurements are from one laboratory. No compound has a firm check. Earlier calculations of scattering at faces missed too. For adsorbates in eight small cells, a cutoff of 570 eV, a thicker slab and a denser self-consistent mesh each moved drift_lost by at most 1.5%, four times the summed k-points by at most 3% (but one bare face's by 7%), and a deeper and finer relaxation by at most 6%. Cells 1.5 times as wide moved it by at most 3% for four rough faces and by +13% for an oxidised one, and raised four lone adsorbates' cross-sections by 0 to 23%. A smearing of 0.2 eV can itself change a face's reflections. Quantum wave packets, in tight-binding models fitted to DFT, were run on wide unrelaxed films 4 to 10 nm thick, with a lifetime of 15 fs. Their rise over the bulk's resistivity was the following multiple of this model's for the same finite film: 1.07 to 1.4 for rough Cu(111) and Cu(100), 1.4 to 1.6 for rough Rh(111), 1.6 to 2.4 for rough Mo(100), 0.8 to 0.9 for flat Cu(111), 1.2 to 1.3 for flat Rh(111), and 1.6 to 1.9 for flat Mo(100). On flat Cu(100) they gave a rise of 2 to 4%, where this model gives under 0.5%."], "members": [{"member": "flat and bare", "r²SCAN": 0.314, "PBEsol": 0.334, "LAK": 0.298}, {"member": "one adsorbed O in the cell", "note": "It has one in each 147 Å².", "r²SCAN": 0.606, "PBEsol": 0.616, "LAK": 0.582}, {"member": "about 4 O atoms on each nm², laid at random and annealed", "note": "Its two samples' drift_lost differs by 0.09.", "r²SCAN": 0.791, "PBEsol": 0.803, "LAK": 0.78}, {"member": "about 8 O atoms on each nm², laid at random and annealed"}, {"member": "about 16 O atoms on each nm², laid at random and annealed"}]}]}